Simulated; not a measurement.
{"formula": "C26H30Cu2N4O10", "space_group": "P-1", "property": "band gap and magnetic moments under pressure", "method": {"name": "r²SCAN+rVV10, from cells of slightly less and more volume with the shape and atoms relaxed, at 0 K", "program": "dft", "known_error": "In our tests of r²SCAN on nine mostly stiff crystals without moments, the gap's dE/d ln V was on average 1.0 eV from the measured one and its dE/dP 7 meV per GPa, though a soft crystal's error per GPa can be many times that, and those tests say nothing of a magnet's slopes."}, "notes": ["The remaining notes are on the crystal's structure and ground state.", "r²SCAN binds monovalent Cu in oxides too weakly against divalent Cu and the metal, by about 0.1 eV for each Cu atom in our test against measurement. So it makes Cu₂O unstable against CuO and Cu, though the real one is stable.", "Without a U, the gap in r²SCAN+rVV10 of a compound with moments on an open d shell can be several times too narrow.", "r²SCAN+rVV10 can choose the wrong magnetic order, or give one to a crystal that really has none."], "structure": {"cell": {"a": 8.358, "b": 8.44, "c": 10.898, "alpha": 69.17, "beta": 67.89, "gamma": 75.51}, "sites": [["N", "2i", 0.183, 0.3296, 0.0326], ["N", "2i", 0.2343, 0.9023, 0.1905], ["H", "2i", 0.0232, 0.6484, 0.0375], ["H", "2i", 0.0407, 0.9626, 0.1019], ["H", "2i", 0.0813, 0.6351, 0.8663], ["H", "2i", 0.1133, 0.5483, 0.3384], ["H", "2i", 0.1912, 0.4617, 0.5473], ["H", "2i", 0.2014, 0.2813, 0.1268], ["H", "2i", 0.2319, 0.8691, 0.8924], ["H", "2i", 0.3115, 0.4457, 0.2486], ["H", "2i", 0.358, 0.5631, 0.4079], ["H", "2i", 0.361, 0.1777, 0.5476], ["H", "2i", 0.3686, 0.615, 0.696], ["H", "2i", 0.4419, 0.7962, 0.691], ["H", "2i", 0.4434, 0.8319, 0.264], ["H", "2i", 0.4677, 0.3141, 0.5685], ["H", "2i", 0.4607, 0.2568, 0.1229], ["Cu", "2i", 0.0727, 0.973, 0.3814], ["C", "2i", 0.0082, 0.4026, 0.0287], ["C", "2i", 0.1318, 0.2783, 0.4025], ["C", "2i", 0.1767, 0.9108, 0.0888], ["C", "2i", 0.2152, 0.4388, 0.3508], ["C", "2i", 0.2586, 0.8461, 0.5856], ["C", "2i", 0.2827, 0.857, 0.9738], ["C", "2i", 0.2953, 0.4472, 0.453], ["C", "2i", 0.3083, 0.3053, 0.917], ["C", "2i", 0.3995, 0.8362, 0.1812], ["C", "2i", 0.4143, 0.7377, 0.6275], ["C", "2i", 0.4259, 0.2928, 0.4931], ["C", "2i", 0.4543, 0.7866, 0.9657], ["C", "2i", 0.4857, 0.2263, 0.9275], ["O", "2i", 0.0382, 0.2365, 0.5272], ["O", "2i", 0.1346, 0.9052, 0.6756], ["O", "2i", 0.1629, 0.1943, 0.3176], ["O", "2i", 0.2598, 0.8662, 0.4649], ["O", "2i", 0.2814, 0.3466, 0.8052]], "relaxed_in": "r²SCAN+rVV10", "starting_structure": "a measured one from the Crystallography Open Database"}, "values": {"gap_slope_with_pressure_meV_per_GPa": null, "gap_slope_with_log_volume_eV": null, "least_direct_gap_slope_with_log_volume_eV": null, "log_moment_slope_with_log_volume": null, "hydrostatic_bulk_modulus_GPa": null}, "ground_state": {"method": "r²SCAN+rVV10", "program": "dft", "energy_above_hull_meV_per_atom": 170, "band_gap_eV": 1.5, "magnetic_order": "antiferromagnetic"}, "notes_on_the_results": {"notes": ["Under pressure the structure rearranges, with atoms moving by up to 0.18 Å, so the numbers that follow may be far off, and don't count as results. With 2% less and more volume (steps of 0.02 in ln V), and the shape and atoms relaxed, in the same magnetic order, the pressure changes by +0.32 and −0.29 GPa, which is a bulk modulus of 15.1 GPa. Each 1% of volume changes a by 0.41%, b by 0.29% and c by 0.49%, and the angles too. The r²SCAN+rVV10 gap changes by −11 meV when squeezed and by +7 meV when stretched, so dE/d ln V is 0.45 eV and dE/dP is −29.7 meV per GPa. The least direct gap changes by −11 meV when squeezed and by +6 meV when stretched, so its dE/d ln V is 0.42 eV and its dE/dP is −27.6 meV per GPa. The moments are too weak for a slope, at 0.030 μB per atom. From the squeezed cell to the stretched one, the integral of the spin density's size is 0.030, 0.030 and 0.030 μB per atom."]}, "run_times": {"this_property": ["r²SCAN+rVV10 relaxation in a fixed cell, 11 runs (72 atoms, 72 k-points, spin-polarised): from 2.5 min (1 step) to 12 min (12 steps) on 16 vCPUs (AMD EPYC), summing to 92 min.", "r²SCAN+rVV10 single point with band energies, 3 runs (72 atoms, 72 k-points, bands at 65 k-points, spin-polarised): 3.2 to 3.4 min each on 16 vCPUs (AMD EPYC), summing to 9.7 min.", "Together these used 27 vCPU-hours."]}}